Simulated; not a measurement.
{"formula": "Te2Se", "space_group": "P6_3mc", "property": "refractive index and optical absorption", "method": {"name": "r²SCAN+rVV10 by independent particles, moved to HSE06's gap, without excitons, local fields, phonons or spin–orbit coupling", "program": "dft", "known_error": "In our test on PbTe, whose gap spin–orbit coupling nearly closes, this method falsely made it a solar cell of 28% efficiency."}, "notes": ["Local fields would lower the index and the absorption most for light polarised perpendicular to its layers. In our tests on four layered semiconductors, that index less the one within the layers was 0.2 to 0.6 too high, so a large birefringence may be half the real one, and a small one many times too small or of the wrong sign. If p, d or f levels of Te form a band edge, spin–orbit coupling mixes them, which can shrink the spread between polarisations.", "Coordinates of k are in the reciprocal axes of the conventional cell.", "The remaining notes are on the crystal's structure and ground state.", "Without spin–orbit coupling, a narrow gap in r²SCAN+rVV10 of a compound of Sb, Te, Hg or Tl can be too wide as well as too narrow.", "With spin–orbit coupling a gap in r²SCAN+rVV10 is usually too narrow, so it needn't be nearer the real one than the gap without."], "caution": "Some of these results are doubtful; see the notes after them.", "structure": {"cell": {"a": 4.07, "c": 12.738}, "sites": [["Te", "2a", 0, 0, 0], ["Te", "2b", "1/3", "2/3", 0.1472], ["Se", "2b", "1/3", "2/3", 0.7738]], "relaxed_in": "r²SCAN+rVV10", "starting_structure": "a calculated one from the Open Quantum Materials Database"}, "values": {"refractive_index_at_long_wavelengths": 5.36, "electronic_permittivity": 28.8, "refractive_index_at_589_nm": 6.61, "refractive_index_at_589_nm_by_polarisation": {"across c": 5.67, "along c": 8.24}, "birefringence_at_long_wavelengths": 0.39, "birefringence_at_589_nm": 2.568, "abbe_number": null, "onset_of_direct_absorption_at_1_per_μm_eV": 0.87, "onset_above_band_gap_eV": 0.07, "onset_of_direct_absorption_at_10_per_μm_eV": 1.2, "direct_absorption_at_589_nm_per_μm": 67, "efficiency_of_an_ideal_solar_cell_0.5_μm_thick_by_direct_absorption_percent": 24.7}, "ground_state": {"method": "r²SCAN+rVV10", "program": "dft", "energy_above_hull_meV_per_atom": 56, "magnetic_order": "none"}, "notes_on_the_results": {"notes": ["Spin–orbit coupling takes much of HSE06's gap, so this spectrum, which lacks it, may be far from the real one.", "Every transition is moved up by 0.20 eV, which makes the least direct gap 0.85 eV, as in HSE06. The band gap in HSE06 is 0.80 eV, and without phonons nothing is absorbed between the two.", "The transition across r²SCAN+rVV10's least direct gap, at a point near k = (0.19, 0, 0), is allowed: its Kane energy 2|p|²/m is 1.8 eV, as a mean over polarisations (2.7 across c and 0.01 along c).", "Some polarisation reaches 1 per μm at 0.86 eV, and at 0.98 eV all of them do, a spread of 0.12 eV. By axis, it is first reached at 0.86 eV across c and 0.98 eV along c.", "Up to 8 eV, the mean ε₂, smoothed, has peaks of 59 at 2.3 eV and 2.8 at 5.7 eV.", "Light of 589 nm lies above the direct gap, so the index there is the real part of a complex one, which we haven't tested and which can change fast with the wavelength. The mean index doesn't rise from 656 nm to 486, where it is 6.02 and 4.25, so it has no Abbe number.", "Sunlight (AM1.5G) offers 54.3 mA/cm² above the band gap of 0.80 eV, of which a film 500 nm thick on a mirror, with no reflection at its front, absorbs 51.8. With only the radiative loss of a perfect absorber with that gap, a film's efficiency would be 24.7%.", "Spin–orbit coupling, which is left out, narrows the least direct gap by 0.36 eV, and may move the onsets by as much. A solar cell's efficiency could be far from this one.", "The onsets share the error of HSE06's gap. In our tests on 27 semiconductors to which it gave under 1 eV, HSE06 missed the measured gap by 0.2 eV on average.", "The remaining notes are on the crystal's structure and ground state.", "The crystal's relaxation began in space group Cmc2_1 with 6 atoms in the primitive cell, and ended within 0.03 Å of the higher symmetry of space group P6_3mc.", "The crystal lies 56 meV per atom above another structure of this formula, one from our own calculations in space group C2, whose strongest bonds, judged by their lengths, form chains."]}, "run_times": {"this_property": ["HSE06 single point with band energies (6 atoms, 96 k-points, bands at 9 k-points): 98 s on 16 vCPUs (AMD EPYC).", "r²SCAN+rVV10 single point with independent-particle optics, 2 runs (6 atoms, 225 k-points): 28 s (1 k-point for the optics, 11 empty bands) and 11 min (33 empty bands) on 4 vCPUs (AMD EPYC).", "Together these used 71 vCPU-minutes."]}}